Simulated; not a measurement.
{"formula": "Mn(SeO3)2", "space_group": "P2_1/c", "property": "magnetic ordering temperature, exchange couplings and magnons", "method": {"name": "r²SCAN+U (U = 1.7 eV on Mn) fit to collinear orders' energies, with a classical Monte Carlo", "program": "The DFT code and UppASD 6.0.2", "known_error": "On oxides and fluorides with a U it was mostly too low, and came within a quarter of the measured ordering temperature for 7 of 9 in our first test but only 1 of 11 in a second, where it gave 0.1 to 2 times the measured one, and it was far too high for a ferromagnetic iodide."}, "notes": ["The couplings are from the energies of collinear orders, with the relaxed crystal held. 18 runs were made, in cells of up to 36 atoms. The k-meshes have 20 to 40 points.", "The Curie–Weiss temperature is much rougher than an ordering temperature, and can have the wrong sign where couplings compete.", "A coupling's neighbours are the number of such pairs that an atom of its first site has, on average.", "With the same couplings, quantum spins S would have mean-field and Curie–Weiss temperatures (S + 1)/S times as large as these classical ones.", "With a U the couplings and magnons may still be too strong. Classical spins order too low, which can hide that in the temperature.", "The remaining notes are on the crystal's structure and ground state.", "In our tests on oxides, the gap in r²SCAN with a U missed measured ones by 0.5 eV on average, and was about as often too wide as too narrow.", "r²SCAN+U can choose the wrong magnetic order, or give one to a crystal that really has none."], "values": {"curie_temperature_K": 22, "mean_field_temperature_K": 29, "curie_weiss_temperature_K": 29, "model_keeps_the_order": true, "magnon_bandwidth_meV": 10, "spin_wave_stiffness_meV_Å2": 24, "exchange_stiffness_pJ_per_m": 0.23, "mean_spins_with_what_they_induce_μB": {"Mn": 3.0}, "chief_couplings": [{"pair": "Mn–Mn", "distance_Å": 5.08, "neighbours": 2, "J_meV": 0.05}, {"pair": "Mn–Mn", "distance_Å": 5.57, "neighbours": 4, "J_meV": 0.65}, {"pair": "Mn–Mn", "distance_Å": 5.62, "neighbours": 4, "J_meV": 1.23}, {"pair": "Mn–Mn", "distance_Å": 8.82, "neighbours": 2, "J_meV": -0.02}]}, "structure": {"cell": {"a": 5.076, "b": 6.805, "c": 8.816, "beta": 124.25}, "sites": [["Mn", "2a", 0, 0, 0], ["Se", "4e", 0.3132, 0.1735, 0.7993], ["O", "4e", 0.1948, 0.086, 0.2452], ["O", "4e", 0.2863, 0.7175, 0.5857], ["O", "4e", 0.2923, 0.1605, 0.9882]], "relaxed_in": "r²SCAN+U (U = 1.7 eV on Mn)", "starting_structure": "a calculated one from the Materials Project"}, "ground_state": {"method": "r²SCAN+U", "program": "dft", "energy_above_hull_meV_per_atom": 0, "magnetic_order": "ferromagnetic"}, "notes_on_the_results": {"notes": ["They are fitted to E = −Σ J e·e over pairs of unit vectors, so a positive J favours parallel spins. There are 7 couplings, out to 8.8 Å, which take in those of longer bonds. Of the couplings, 3 are too small to tell from none, and taken as none. The fit has no separate term for one bond within that reach. The fit misses the energies by 0.01 meV per spin, where those energies span 7.5 meV per spin.", "All of one atom's couplings add up to: Mn +7.59 meV.", "In the model this order is stable against every small turn, so no spiral, canting or other order lies lower.", "The magnons are from linear spin-wave theory without anisotropy. Their stiffness is the geometric mean of three principal values that run from 13 to 36 meV Å²."]}, "run_times": {"this_property": ["r²SCAN+U single point, 17 runs (spin-polarised): from 12 s to 59 s (both of those: 36 atoms, 24 k-points) on 16 vCPUs, summing to 8.6 min.", "r²SCAN+U single point (18 atoms, 40 k-points, spin-polarised): 23 s on 4 vCPUs (AMD EPYC).", "UppASD, classical Heisenberg Monte Carlo temperature scan with the model's ground state and spin waves (2 spins and 12 couplings per cell, supercells of some thousands of spins): 22 s on 16 vCPUs (AMD EPYC).", "Together these used 2.4 vCPU-hours."]}}